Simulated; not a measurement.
{"formula": "MgZn2Ga6", "space_group": "C2/c", "property": "plasma frequency and Fermi velocity", "method": {"name": "r²SCAN", "program": "The DFT code and BoltzTraP2 26.3.1", "known_error": "In our tests on 28 metals, its plasma frequencies missed the measured ones by 13% in the median and were mostly too high, most of all in the magnets Fe and FeSn, at 1.7 and 2.6 times the measured."}, "notes": ["BoltzTraP2 interpolated the bands from 10676 irreducible k-points. The sums over the Fermi surface are at 300 K, without spin–orbit coupling. The plasma frequency is Drude's, unscreened. All electrons are taken to have one mean free path λ, which isn't calculated. Correlations that make electrons heavier are left out."], "structure": {"cell": {"a": 11.269, "b": 12.065, "c": 5.422, "beta": 118.4}, "sites": [["Mg", "4e", 0, 0.144, 0.25], ["Zn", "8f", 0.2168, 0.4457, 0.355], ["Ga", "8f", 0.0195, 0.3899, 0.5282], ["Ga", "8f", 0.1249, 0.0988, 0.8725], ["Ga", "8f", 0.2324, 0.2664, 0.7238]], "relaxed_in": "r²SCAN", "starting_structure": "a calculated one from the Alexandria database"}, "values": {"plasma_frequency_eV": 5.39, "rms_fermi_velocity_1e5_m_per_s": 8.59, "resistivity_times_mean_free_path_1e-16_ohm_m2": 15.7, "lowest_plasma_frequency_eV": 4.05, "highest_plasma_frequency_eV": 6.92, "resistivity_times_mean_free_path_along_best_axis_1e-16_ohm_m2": 10.5, "resistivity_times_mean_free_path_along_worst_axis_1e-16_ohm_m2": 23.6}, "ground_state": {"method": "r²SCAN", "program": "dft", "energy_above_hull_meV_per_atom": 89, "magnetic_order": "none"}, "notes_on_the_results": {"notes": ["The plasma frequency is 6.92 eV at 2° from c, 4.77 along b and 4.05 at 2° from the normal to the bc plane, with a root mean square of 5.39. On their own k-mesh, these sums have 0.27 states per eV and atom at the Fermi level.", "The resistivity times λ is 10.5 × 10⁻¹⁶ Ω m² along c, 18.8 along b and 23.6 normal to the bc plane, with a harmonic mean of 15.7."]}, "run_times": {"this_property": ["r²SCAN single point with band energies, 18 runs (18 atoms, 144 k-points): from 28 s (bands at 74 k-points) to 4.2 min (bands at 1,780 k-points) on 16 vCPUs (Intel Xeon), summing to 41 min.", "BoltzTraP2, band interpolation and Boltzmann transport, 4 runs (18 atoms): from 8 s (8 bands, 74 irreducible k-points) to 19 s (9 bands, 1,378 irreducible k-points) on 4 vCPUs (AMD EPYC), summing to 46 s.", "BoltzTraP2, band interpolation and Boltzmann transport, 2 runs (18 atoms, 9 bands): 34 s (3,682 irreducible k-points) and 5.8 min (10,676 irreducible k-points) on 32 vCPUs (AMD EPYC).", "Together these used 14 vCPU-hours."]}}